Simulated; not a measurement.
{"formula": "Fe2Al", "space_group": "Cmcm", "property": "plasma frequency and Fermi velocity", "method": {"name": "r²SCAN", "program": "The DFT code and BoltzTraP2 26.3.1", "known_error": "In our tests on 28 metals, its plasma frequencies missed the measured ones by 13% in the median and were mostly too high, most of all in the magnets Fe and FeSn, at 1.7 and 2.6 times the measured."}, "notes": ["BoltzTraP2 interpolated the bands from 1156 irreducible k-points. The sums over the Fermi surface are at 300 K, without spin–orbit coupling. The plasma frequency is Drude's, unscreened. All electrons are taken to have one mean free path λ, which isn't calculated. Correlations that make electrons heavier are left out.", "These are the figures of the magnetic order that is given, and can change much with that order.", "The remaining notes are on the crystal's structure and ground state.", "r²SCAN puts the magnetic metals Cr, Fe and Co too low in energy beside many of their compounds, so one that has been made can seem unstable, most of all where that element is among its competing phases.", "r²SCAN can give a metal moments that are too large, or that the real one lacks, and can choose the wrong order."], "structure": {"cell": {"a": 3.169, "b": 11.733, "c": 4.011}, "sites": [["Fe", "4c", 0, 0.0779, 0.25], ["Fe", "4c", 0, 0.7402, 0.25], ["Al", "4c", 0, 0.4084, 0.25]], "relaxed_in": "r²SCAN", "starting_structure": "a calculated one from the Alexandria database"}, "values": {"plasma_frequency_eV": 5.17, "rms_fermi_velocity_1e5_m_per_s": 5.33, "resistivity_times_mean_free_path_1e-16_ohm_m2": 11.7, "lowest_plasma_frequency_eV": 4.88, "highest_plasma_frequency_eV": 5.53, "resistivity_times_mean_free_path_along_best_axis_1e-16_ohm_m2": 11.7, "resistivity_times_mean_free_path_along_worst_axis_1e-16_ohm_m2": 11.8, "spin_polarisation_of_current_percent": 69}, "ground_state": {"method": "r²SCAN", "program": "dft", "energy_above_hull_meV_per_atom": 44, "magnetic_order": "ferromagnetic"}, "notes_on_the_results": {"notes": ["The plasma frequency is 5.53 eV along a, 5.09 along c and 4.88 along b, with a root mean square of 5.17.", "The resistivity times λ is 11.7 × 10⁻¹⁶ Ω m² along a, 11.7 along c and 11.8 along b, with a harmonic mean of 11.7.", "The mean plasma frequency is 4.75 eV for the majority spin and 2.05 eV for the minority spin, which add in squares. In these sums the two spins have 0.17 and 0.28 states per eV and atom, with root-mean-square velocities of 8.05 and 2.66 × 10⁵ m/s. With one relaxation time, the current's spin polarisation is 69%, in favour of the majority spin.", "The remaining notes are on the crystal's structure and ground state.", "The crystal lies 44 meV per atom above another structure of this formula, one from Alexandria in space group P-3m1."]}, "run_times": {"this_property": ["r²SCAN single point with band energies, 6 runs (6 atoms, 1,296 k-points, spin-polarised): from 11 s to 17 s (both of those: bands at 578 k-points) on 16 vCPUs (AMD EPYC), summing to 83 s.", "BoltzTraP2, band interpolation and Boltzmann transport, 3 runs (6 atoms, 10 bands): from 15 s (170 irreducible k-points) to 23 s (1,156 irreducible k-points) on 4 vCPUs (AMD EPYC), summing to 56 s.", "Together these used 26 vCPU-minutes."]}}